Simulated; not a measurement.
{"material": "amorphous SiO₂/largely crystalline HfO₂ with an oxide layer of 50% Ca and 50% Sr", "family": "dipole layers between amorphous silica and largely crystalline hafnia", "design": {"dopant": "Sr", "codopant": "Ca", "share": 50}, "added_cations_1e14_per_cm2": {"Ca": 3.63, "Sr": 3.63}, "method": "Learned potentials made this structure. NEP89 quenched the two films, and PET-MAD relaxed them, and then, with every mass set to 25 u, melted the middle of the stack at 5000 K, held it at 3200 K for 4.5 ps, cooled it to 1400 K in 9 ps and then to 100 K, and relaxed it. r²SCAN at 500 eV (PAW, Γ point, dipole correction) then relaxed it for up to 12 steps, towards 0.12 eV/Å. Atoms tagged 0 stayed where the potentials put them, and those tagged 2 moved as one body. The undoped stacks' and crystalline oxides' values were calculated beforehand in the DFT code, with the same PAW files. A threshold shift is the vacuum step of a blank, which is the same stack with a layer of HfO₂, less this stack's.", "check_against_measurements": "This method missed its check: for six elements, differences between mean shifts were 0.32 V off, where 0.25 was allowed and predicting no change gives 0.44. That supports a large change's direction, and not its size. The other quantities are unchecked. No measured shift was compared for Ca. Measured with Sr alone, in other stacks: the most negative of five caps of unknown dose (Kirsch et al., Applied Physics Letters, 2008), whose shifts were 0.25 to 0.6 V in size (Sivasubramani et al., VLSI Symposium 2007).", "limits": "There is no silicon channel, gate metal or fixed charge, and the layer was put at the interface by hand. The potentials have no explicit long-range electrostatics. PET-MAD's energies favour large dipoles more than r²SCAN's do, so it probably exaggerates differences between layers. The slab's free faces can set its gap. The melt's height is fixed by an assumed volume for each oxide, which the added thickness mostly repeats.", "note": "This is one small glass. Its step scatters from glass to glass by 0.6 to 1.2 V, depending on the layer, so only the mean of many is a prediction. A state's shares are as the DFT code divides it among the atoms, and another division would give other shares.", "zero_of_the_shifts": "The blank only adds HfO₂ to HfO₂, which should shift nothing, yet its vacuum step lies 0.26 ± 0.05 V from that of the stack with no layer, for an unknown cause. So the zero of these shifts is unsure by about that much, and those from the blank were mostly more negative than the measured ones.", "threshold_shift_of_all_cells_V": {"mean": -1.178, "standard_error": 0.075, "cells": 127, "mean_from_the_stack_with_no_layer": -0.917}, "r2SCAN": {"vacuum_step_hafnia_less_silica_eV": -0.778, "slab_gap_eV": 4.352, "highest_filled_state_shares": {"O": 0.95, "Si": 0.0, "Hf": 0.04, "Sr": 0.0, "Ca": 0.0}, "lowest_empty_state_shares": {"O": 0.6, "Si": 0.11, "Hf": 0.12, "Sr": 0.09, "Ca": 0.09}, "threshold_shift_V": -0.198, "largest_force_left_eV_per_angstrom": 1.329, "dopants": {"Ca": {"effective_coordination_number": 4.61, "oxygen_bond_angstrom": 2.343, "share_of_its_oxygens_on_Si": 0.5, "share_of_its_oxygens_on_Hf": 0.61}, "Sr": {"effective_coordination_number": 5.02, "oxygen_bond_angstrom": 2.519, "share_of_its_oxygens_on_Si": 0.94, "share_of_its_oxygens_on_Hf": 0.38}}, "Si_O_Si_bridges": 40, "oxygens_on_one_Si": 17, "O_O_bonds": 0}, "structure_from_the_learned_potentials": {"cell_angstrom": [10.5, 10.5, 29.0], "elements": "O O O O O O Si O Si Si Si O O O O O Si Si Si O O O O O O Si Si Si O O O Si O O O O Si O O O O Si O O O O Si Si O O Si Si O O Si O O O O O Si Si Si Si O O O Si O O O Si O O Hf O O Hf O Hf O O O Hf O Hf O O O O Hf O Hf Hf Hf Hf O O O O O O Hf O O O Hf O Hf O O O O Hf O O Hf Hf O O O Hf O O Hf O Hf O O O Hf Hf O O O Hf Hf O O O O Hf O O Sr Sr Ca O Ca O O O Ca O Ca O Sr O Sr O", "tags": "1011100110110100010100100110001000010111100100001000111100111110010101012111221222212211122121112112112221111211222212122112211221112212211122211111111111111111", "positions_angstrom": [[7.997, 2.656, 9.924], [5.072, 6.774, 6.518], [4.963, 6.684, 10.136], [7.102, 3.72, 12.128], [1.766, 9.763, 14.393], [7.881, 7.636, 6.181], [1.552, 8.604, 6.524], [6.063, 8.94, 10.845], [4.436, 5.188, 9.699], [4.148, 9.952, 6.356], [6.584, 0.012, 11.318], [9.308, 5.857, 12.567], [2.979, 3.093, 6.426], [4.072, 2.912, 12.248], [3.766, 5.393, 8.248], [9.77, 1.144, 8.613], [4.413, 2.364, 6.657], [2.732, 5.788, 16.452], [8.202, 1.289, 9.017], [1.422, 8.118, 11.946], [1.189, 4.68, 8.007], [5.832, 3.13, 6.349], [2.732, 0.87, 12.718], [2.469, 7.542, 7.388], [9.342, 5.638, 5.46], [0.69, 8.144, 10.512], [4.131, 1.315, 11.848], [9.357, 4.074, 5.907], [6.7, 7.83, 8.373], [0.802, 9.751, 7.387], [1.171, 6.84, 9.651], [0.252, 5.694, 8.868], [4.373, 0.968, 5.809], [9.897, 6.681, 7.868], [2.63, 5.498, 5.925], [7.427, 6.615, 10.694], [3.447, 0.871, 8.81], [5.688, 4.135, 9.853], [0.727, 9.67, 9.884], [3.192, 4.623, 10.534], [9.6, 7.862, 10.849], [7.42, 2.819, 6.629], [1.883, 1.278, 8.627], [3.496, 5.39, 13.013], [0.444, 3.66, 5.819], [4.423, 2.023, 8.245], [1.805, 4.212, 6.551], [0.62, 0.262, 8.626], [0.941, 6.786, 18.024], [3.784, 10.035, 7.949], [9.432, 7.019, 6.328], [6.34, 7.835, 6.795], [5.088, 0.098, 12.479], [9.709, 5.22, 10.041], [6.326, 7.589, 9.965], [1.433, 3.879, 12.4], [8.34, 2.939, 5.221], [7.462, 1.465, 7.562], [3.528, 6.188, 17.84], [3.615, 0.681, 10.399], [2.982, 4.172, 12.092], [8.988, 6.336, 11.084], [7.919, 3.548, 16.281], [3.541, 6.37, 6.973], [8.438, 3.956, 7.305], [7.603, 0.102, 9.906], [2.795, 9.296, 5.651], [6.618, 3.113, 10.743], [5.598, 9.187, 6.231], [7.636, 0.124, 12.534], [0.24, 7.899, 5.784], [1.529, 0.803, 13.851], [7.794, 3.06, 21.761], [3.792, 10.009, 18.04], [2.778, 3.178, 19.568], [8.832, 6.889, 18.013], [7.793, 10.061, 21.762], [3.955, 1.306, 22.258], [8.026, 9.001, 15.141], [1.289, 6.555, 23.353], [7.837, 1.308, 23.718], [10.321, 6.557, 21.959], [10.32, 3.057, 21.961], [5.543, 5.042, 17.317], [2.584, 4.806, 23.729], [1.29, 3.055, 23.354], [6.711, 8.455, 19.054], [2.417, 7.02, 15.484], [9.027, 1.221, 20.146], [7.837, 4.808, 23.716], [6.544, 3.055, 23.348], [1.304, 4.661, 19.404], [9.207, 4.806, 22.246], [8.104, 2.95, 19.529], [7.282, 8.465, 16.865], [7.737, 10.124, 19.624], [0.143, 1.306, 23.774], [0.076, 0.973, 13.189], [7.153, 3.544, 17.791], [5.397, 1.305, 23.779], [8.316, 2.07, 15.768], [6.601, 1.278, 19.233], [1.29, 10.055, 23.354], [0.143, 4.807, 23.775], [2.543, 6.559, 21.772], [6.146, 5.539, 19.142], [2.912, 2.854, 16.348], [3.711, 8.22, 20.123], [5.032, 1.008, 17.871], [10.32, 10.055, 21.963], [3.534, 1.254, 20.059], [1.506, 4.677, 16.562], [5.068, 10.056, 21.966], [6.544, 6.554, 23.347], [2.584, 1.309, 23.73], [5.396, 8.304, 23.779], [2.442, 6.481, 19.629], [9.207, 1.306, 22.246], [1.674, 1.826, 15.128], [2.542, 3.06, 21.771], [7.794, 6.56, 21.761], [7.585, 6.681, 19.661], [1.893, 2.238, 17.934], [2.585, 8.308, 23.728], [3.956, 8.305, 22.256], [9.013, 8.386, 20.202], [10.262, 4.999, 17.977], [5.397, 4.805, 23.779], [7.836, 8.307, 23.716], [8.862, 4.908, 19.955], [2.598, 9.818, 19.645], [10.338, 8.367, 18.637], [0.142, 8.304, 23.776], [5.068, 3.056, 21.966], [9.699, 3.036, 18.366], [6.544, 10.054, 23.348], [9.208, 8.306, 22.246], [1.132, 9.837, 18.026], [6.24, 10.195, 16.874], [6.143, 6.826, 16.562], [5.068, 6.555, 21.964], [3.955, 4.805, 22.258], [2.542, 10.062, 21.772], [3.693, 4.879, 20.211], [9.617, 3.082, 12.225], [5.839, 5.193, 13.599], [6.88, 0.541, 14.786], [5.856, 1.631, 10.944], [10.332, 1.239, 17.178], [8.861, 9.76, 17.948], [6.598, 4.225, 15.581], [3.896, 4.719, 15.866], [2.58, 9.093, 16.362], [1.23, 8.254, 20.068], [3.247, 9.111, 12.617], [9.178, 4.586, 16.299], [9.499, 9.296, 13.174], [4.283, 3.196, 18.099], [1.13, 6.021, 13.59], [4.436, 1.587, 16.038]]}, "structure_after_r2SCAN": {"cell_angstrom": [10.5, 10.5, 29.0], "elements": "O O O O O O Si O Si Si Si O O O O O Si Si Si O O O O O O Si Si Si O O O Si O O O O Si O O O O Si O O O O Si Si O O Si Si O O Si O O O O O Si Si Si Si O O O Si O O O Si O O Hf O O Hf O Hf O O O Hf O Hf O O O O Hf O Hf Hf Hf Hf O O O O O O Hf O O O Hf O Hf O O O O Hf O O Hf Hf O O O Hf O O Hf O Hf O O O Hf Hf O O O Hf Hf O O O O Hf O O Sr Sr Ca O Ca O O O Ca O Ca O Sr O Sr O", "tags": "1011100110110100010100100110001000010111100100001000111100111110010101012111221222212211122121112112112221111211222212122112211221112212211122211111111111111111", "positions_angstrom": [[7.969, 2.663, 9.878], [5.072, 6.774, 6.518], [5.036, 6.719, 10.154], [6.984, 3.593, 12.096], [1.836, 10.208, 14.65], [7.881, 7.636, 6.181], [1.552, 8.604, 6.524], [6.295, 8.886, 10.922], [4.461, 5.246, 9.699], [4.148, 9.952, 6.356], [6.69, 0.037, 11.25], [9.286, 5.721, 12.535], [2.979, 3.093, 6.426], [4.028, 2.779, 11.943], [3.766, 5.393, 8.248], [9.77, 1.144, 8.613], [4.413, 2.364, 6.657], [3.678, 6.61, 15.767], [8.202, 1.289, 9.017], [1.477, 8.156, 11.948], [1.189, 4.68, 8.007], [5.832, 3.13, 6.349], [2.952, 0.742, 12.707], [2.469, 7.542, 7.388], [9.342, 5.638, 5.46], [0.738, 8.131, 10.516], [4.238, 1.187, 11.713], [9.357, 4.074, 5.907], [6.7, 7.83, 8.373], [0.802, 9.751, 7.387], [1.189, 6.839, 9.632], [0.252, 5.694, 8.868], [4.373, 0.968, 5.809], [9.897, 6.681, 7.868], [2.63, 5.498, 5.925], [7.472, 6.532, 10.679], [3.447, 0.871, 8.81], [5.675, 4.145, 9.792], [0.686, 9.673, 9.895], [3.268, 4.893, 10.704], [9.65, 7.814, 10.869], [7.42, 2.819, 6.629], [1.883, 1.278, 8.627], [3.493, 4.845, 13.437], [0.444, 3.66, 5.819], [4.423, 2.023, 8.245], [1.805, 4.212, 6.551], [0.62, 0.262, 8.626], [1.791, 7.827, 17.272], [3.784, 10.035, 7.949], [9.432, 7.019, 6.328], [6.34, 7.835, 6.795], [5.292, 0.073, 12.386], [9.721, 5.194, 10.012], [6.423, 7.583, 9.971], [1.364, 3.869, 12.186], [8.34, 2.939, 5.221], [7.462, 1.465, 7.562], [4.314, 7.202, 17.172], [3.628, 0.5, 10.348], [2.952, 4.02, 12.096], [9.041, 6.293, 11.083], [8.729, 4.545, 15.466], [3.541, 6.37, 6.973], [8.438, 3.956, 7.305], [7.605, 0.042, 9.788], [2.795, 9.296, 5.651], [6.56, 3.065, 10.664], [5.598, 9.187, 6.231], [7.859, 0.504, 12.27], [0.24, 7.899, 5.784], [1.803, 1.106, 13.813], [8.687, 3.999, 21.143], [4.548, 10.942, 17.437], [3.646, 4.148, 18.948], [9.672, 7.767, 17.483], [8.687, 11.0, 21.144], [4.849, 2.246, 21.64], [8.389, 9.734, 14.688], [2.183, 7.495, 22.736], [8.731, 2.248, 23.1], [11.215, 7.497, 21.342], [11.214, 3.996, 21.344], [6.468, 5.792, 16.865], [3.478, 5.745, 23.112], [2.184, 3.995, 22.736], [7.526, 9.349, 18.742], [3.492, 7.775, 14.667], [9.843, 2.201, 19.5], [8.73, 5.747, 23.099], [7.438, 3.994, 22.73], [2.185, 5.647, 18.736], [10.101, 5.746, 21.628], [8.864, 3.961, 18.889], [8.037, 9.384, 16.52], [8.522, 11.123, 19.049], [1.037, 2.245, 23.156], [0.361, 1.286, 13.158], [8.041, 4.225, 16.98], [6.291, 2.244, 23.161], [8.915, 3.184, 14.643], [7.361, 2.288, 18.804], [2.184, 10.994, 22.736], [1.037, 5.746, 23.158], [3.437, 7.499, 21.154], [7.322, 5.853, 18.783], [3.686, 3.683, 15.597], [4.583, 9.144, 19.492], [5.771, 1.998, 17.435], [11.213, 10.995, 21.345], [4.43, 2.196, 19.415], [2.392, 5.584, 15.901], [5.962, 10.995, 21.348], [7.438, 7.494, 22.729], [3.478, 2.248, 23.113], [6.29, 9.244, 23.161], [3.319, 7.44, 19.012], [10.101, 2.246, 21.628], [2.292, 2.388, 14.762], [3.436, 4.0, 21.153], [8.688, 7.499, 21.143], [8.378, 7.528, 19.088], [2.795, 3.204, 17.301], [3.478, 9.248, 23.11], [4.85, 9.245, 21.639], [9.874, 9.302, 19.623], [11.07, 5.944, 17.46], [6.291, 5.745, 23.161], [8.73, 9.247, 23.098], [9.875, 5.86, 19.356], [3.439, 10.752, 19.084], [11.146, 9.287, 18.094], [1.036, 9.244, 23.158], [5.962, 3.995, 21.348], [10.524, 4.006, 17.752], [7.438, 10.994, 22.73], [10.101, 9.245, 21.628], [1.914, 10.838, 17.683], [7.115, 11.2, 16.646], [6.999, 7.692, 16.647], [5.962, 7.494, 21.347], [4.849, 5.745, 21.64], [3.436, 11.001, 21.154], [4.574, 5.842, 19.566], [9.584, 3.103, 12.126], [6.041, 5.494, 13.082], [7.305, 1.383, 14.369], [5.827, 1.572, 10.746], [11.323, 2.1, 16.795], [9.665, 10.638, 17.38], [7.46, 5.487, 15.02], [4.89, 5.551, 15.411], [3.279, 9.545, 16.153], [2.096, 9.094, 19.483], [3.292, 9.017, 12.845], [10.09, 5.481, 15.631], [9.808, 9.689, 12.86], [5.15, 4.121, 17.541], [1.07, 5.877, 13.658], [5.307, 2.511, 15.476]]}, "run_times": ["melt and quench of 2 cells with the learned potential PET-MAD, 64 runs (160 atoms): 1,929 to 5,325 s each on 4 vCPUs (AMD EPYC, Intel Xeon).", "r²SCAN relaxation, 127 runs (160 atoms): 106 to 887 s each on 16 vCPUs (AMD EPYC, Intel Xeon).", "HSE06 single point, 4 runs (160 atoms): 398 to 723 s each on 16 vCPUs (AMD EPYC, Intel Xeon)."]}